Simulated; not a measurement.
{"formula": "K2GeF6", "space_group": "P-3m1", "property": "doping limits", "method": {"name": "r²SCAN supercells of the charged native defects, at one k-point, corrected for their size, and set against HSE06's band edges", "program": "VASP 6.6.1, with our DFT code for the band edges and the permittivity, and pydefect 0.10.1 for the correction", "known_error": "Where two crystals' limits differed by 0.75 eV or more, the one with the lower value had reached the higher measured carrier density in 26 of 26 p-type pairs, mostly against three oxides, and 36 of 47 n-type ones, and in wide gaps the limits can be too hopeful by 0.7 eV or more."}, "notes": ["The limits are from vacancies of K, Ge and F; the vacancy of a whole GeF₆ ion; interstitial K, Ge and F; the antisites F on K, F on Ge, K on F, Ge on F and Ge on K. Net charges are in brackets, with any spin. With its electrons paired, each is taken at its usual charges, or, if it has none, at growing charges of both signs, up to one that is too great for it, and beyond 4 only as far as its ions' full charges lead. Unpaired electrons are tried where one of those states has a level for them. A listed state needn't be the defect's stable one anywhere in the gap, and at a high charge may include carriers that the host traps beside it. No molecular ion was calculated as an interstitial. The supercell has 54 atoms, and its images lie 9.7 Å apart. There, at one mean-value k-point, away from Γ, VASP relaxed 77 defect structures with PBEsol, and then, with r²SCAN, each defect's best at each charge that it held. A relaxation stops, often at its first step in the second functional, once it is predicted to gain under 4 meV more in the first or 8 meV in the second, and that gain is counted. One that runs out of steps may have up to 50 meV left. The size correction (after Kumagai and Oba) uses a static permittivity of 5.7 to 7.5 by axis.", "A limit is the Fermi level at which the first of these native defects costs nothing, and says nothing of whether a dopant dissolves or is shallow. The growth may be as rich in F as the element is at 0 K, and isn't limited by the hot gas.", "The remaining notes are on the crystal's structure and ground state.", "The gap of a halide in r²SCAN is typically 25 to 35% too narrow, by our tests."], "caution": "Some of these results are doubtful; see the notes after them.", "values": {"host_band_gap_eV": 8.74, "p_type_limit_above_valence_band_eV": null, "n_type_limit_below_conduction_band_eV": 1.51, "growth_for_these_limits": "the best for each doping", "are_only_lower_bounds": true}, "structure": {"cell": {"a": 5.61, "c": 4.614}, "sites": [["K", "2d", "1/3", "2/3", 0.2991], ["Ge", "1a", 0, 0, 0], ["F", "6i", 0.1539, 0.8461, 0.7805]], "relaxed_in": "r²SCAN", "starting_structure": "a measured one from the Crystallography Open Database"}, "ground_state": {"method": "r²SCAN", "program": "our DFT code", "energy_above_hull_meV_per_atom": 0, "magnetic_order": "none"}, "notes_on_the_results": {"notes": ["Aligned by the mean electrostatic potential, HSE06's valence-band top lies 1.13 eV below r²SCAN's, and its conduction-band bottom 0.37 eV above r²SCAN's, whose gap is 7.24 eV with the supercell's settings. The chemical potentials are bounded by the crystal's competing phases, calculated in our DFT code with r²SCAN at 0 K. Any lower form of its own formula is ignored.", "p-type limit: not settled, since the whole cell rearranged around one form of Ge on K (3+), which might pin first. The structures that did settle put it at 0.36 eV or more, counted from the valence-band top into the gap. With the Fermi level at that value, the F vacancy (+) and the GeF₆ vacancy (2+) cost nothing. This is with chemical potentials, counted from the elements at 0 K, of −6.88 eV for K, −13.25 eV for Ge and 0.00 eV for F, in equilibrium with F₂.", "In that growth, with the Fermi level at the valence-band top, the formation energies, in the order in which the donors would pin it, are −0.36 eV for the F vacancy (+), −0.71 eV for the GeF₆ vacancy (2+), −0.35 eV for interstitial F (+), 1.36 eV for K on F (2+), 2.51 eV for Ge on K (3+), 2.60 eV for F on Ge (3+), 1.09 eV for F on Ge (+, spin 1), 5.37 eV for interstitial Ge (4+), 4.24 eV for Ge on K (2+, spin 1/2), 6.89 eV for interstitial Ge (3+, spin 1/2), 2.34 eV for interstitial K (+), 9.23 eV for Ge on F (3+), 7.59 eV for interstitial Ge (2+), 5.97 eV for Ge on K (+), 11.95 eV for Ge on F (2+, spin 1/2), 6.69 eV for K on F (+, spin 1/2), 13.88 eV for interstitial Ge (+, spin 1/2) and 15.12 eV for Ge on F (+). Where a defect costs more at a greater charge, by these energies it never takes that charge with the Fermi level in the gap. For a lower form of interstitial Ge (4+), a lower form of Ge on F (3+) and Ge on F (5+) there is only a rough estimate from PBEsol, by which each would pin the Fermi level later. Around the F vacancy (+), its nearest Ge (at first 1.81 Å away) moves about 0.2 Å outwards.", "n-type limit: 1.51 eV, counted from the conduction-band bottom into the gap. With the Fermi level there, the K vacancy (−) costs nothing. This is in the growth that favours n-type doping most, with chemical potentials, counted from the elements at 0 K, of −2.03 eV for K, 0.00 eV for Ge and −3.82 eV for F, in equilibrium with elemental Ge and solid KF from the Materials Project.", "In that growth, with the Fermi level at the conduction-band bottom, the formation energies, in the order in which the acceptors would pin it, are −1.51 eV for the K vacancy (−), −1.05 eV for the F vacancy (−), −0.67 eV for F on K (2−), 0.53 eV for the Ge vacancy (4−), 1.59 eV for Ge on F (4−, spin 1/2), 0.41 eV for interstitial F (−), 1.14 eV for K on F (2−), 1.88 eV for Ge on F (3−), 1.61 eV for Ge on F (2−, spin 1/2), 4.77 eV for F on Ge (5−), 2.92 eV for the Ge vacancy (3−, spin 1/2), 4.83 eV for F on Ge (4−, spin 1/2), 6.93 eV for F on Ge (3−), 2.45 eV for Ge on F (−), 3.05 eV for F on K (−, spin 1/2), 3.09 eV for K on F (−, spin 1/2), 10.27 eV for F on Ge (2−, spin 1/2) and 14.61 eV for F on Ge (−, spin 1). Where a defect costs more at a greater charge, by these energies it never takes that charge with the Fermi level in the gap. Around the K vacancy (−), its 12 nearest F (at first 2.82 to 2.96 Å away) move about 0.05 Å outwards.", "HSE06 often falls short in a gap this wide. DD-RSH-CAM, a hybrid whose exact exchange follows the crystal's screening in r²SCAN, puts the band edges 13.5 eV apart, by our DFT code and without spin–orbit coupling. With its edges in place of HSE06's, the same defects would give an n-type limit of 2.87 eV. That can't be trusted across so large a difference, but the limits from HSE06 are probably too hopeful.", "F on K (2+), F on K (+), F on Ge (2+), K on F (4+) and K on F (3+) are left out, since each doesn't hold that charge here, and takes electrons from the valence band or from distant atoms. F on K (4−), K on F (4−) and K on F (3−) are left out, since each doesn't hold that charge here, and gives electrons to the conduction band or to distant atoms. Whether a defect holds a charge was tested only in PBEsol or r²SCAN, so a state that is left out might be held with the Fermi level between r²SCAN's band edge and HSE06's. One of the runs for F on Ge (5−) gave no usable energy, so a cheaper form may have been missed.", "A self-trapped electron in the perfect crystal, which isn't counted here, costs nothing with the Fermi level 1.57 eV below the conduction-band bottom, so by this method it pins the Fermi level there first."]}, "run_times": {"this_property": ["Our DFT code, r²SCAN single point (9 atoms, 80 k-points): 5 s on 4 vCPUs (AMD EPYC).", "Our DFT code, HSE06 single point with band energies (9 atoms, 48 k-points, bands at 2 k-points): 18 s on 16 vCPUs (AMD EPYC).", "Our DFT code, r²SCAN single point with band energies (9 atoms, 175 k-points, bands at 4 k-points): 7 s on 4 vCPUs (AMD EPYC).", "Our DFT code, r²SCAN DFPT Γ-point phonons, permittivity and Born charges with their ground state (9 atoms, 80 k-points, further k-points of its own for the field's response): 13 s on 16 vCPUs (AMD EPYC).", "pydefect, finite-size charge corrections, 115 runs: 2 to 4 s each on 4 vCPUs, summing to 4.1 min.", "Our DFT code, r²SCAN DFPT permittivity and Born charges with their ground state (9 atoms, 80 k-points, further k-points of its own for the field's response): 13 s on 4 vCPUs (AMD EPYC).", "Our DFT code, RPA@r²SCAN dielectric matrix at one q-point with its ground state (9 atoms, 9 k-points, 1,129 empty bands, 150 eV screening cutoff): 15 s on 16 vCPUs (AMD EPYC).", "Our DFT code, DD-RSH-CAM single point (9 atoms, 48 k-points): 17 s on 16 vCPUs (AMD EPYC).", "Our DFT code, DD-RSH-CAM's screened stand-in single point with band energies (9 atoms, 48 k-points, bands at 2 k-points): 20 s on 16 vCPUs (AMD EPYC).", "Its runs, timed or not, include those on the perfect crystal, and any on an element, but not those behind its hull of competing phases."]}}